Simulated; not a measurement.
{"formula": "RbKAl2Br8", "space_group": "R-3", "property": "relaxed structure and formation energy", "method": {"name": "r²SCAN+rVV10", "program": "dft"}, "notes": ["A learned potential took the relaxation's first steps, and DFT finished it. No distortion of lower symmetry was looked for, except any that an order of spins or orbitals brings, so the crystal may be unstable against one.", "The hull is built from a list of measured and predicted phases of these elements, in the same method. Most of those were relaxed by a learned potential and then loosely by DFT, which in a few left the potential's cell as it was.", "A label such as Br1 counts that element's sites, in the structure's order.", "The formation energy is relative to bcc Rb, bcc K, fcc Al and solid Br₂.", "Our list of phases has no other structure of this formula, so none was compared.", "The gap of a halide in r²SCAN+rVV10 is typically 25 to 35% too narrow, by our tests."], "values": {"formation_energy_eV_per_atom": -1.572, "energy_above_hull_meV_per_atom": 8, "cohesive_energy_eV_per_atom": 3.33, "band_gap_eV": 5.02, "gap_is_direct": true, "least_direct_gap_eV": 5.02, "density_g_per_cm3": 3.33, "volume_Å3_per_atom": 33.98, "magnetic_order": "none", "dimensions_of_bonding": 3, "is_polar": false, "nearest_neighbours_Å": {"Al–Br": 2.3, "K–Br": 3.29, "Rb–Br": 3.66}, "neighbours": {"Rb": "12 Br (6 at 3.66 and 6 at 4.03 Å) [RbBr₁₂ cuboctahedron]", "K": "6 Br at 3.29 Å [KBr₆ octahedron]", "Al": "4 Br (1 at 2.30 and 3 at 2.31 Å) [AlBr₄ tetrahedron]", "Br1": "1 Al at 2.30 Å and 3 Rb at 4.03 Å", "Br2": "1 Al at 2.31 Å, 1 K at 3.29 Å and 1 Rb at 3.66 Å"}, "lowest_mixture_of_other_formulas": [{"formula": "KAlBr4", "space_group": "Pnna", "share_of_atoms": 0.5, "formation_energy_eV_per_atom": -1.573, "structure_is_by_analogy": true}, {"formula": "RbAlBr4", "space_group": "P2/c", "share_of_atoms": 0.5, "formation_energy_eV_per_atom": -1.587, "structure_is_by_analogy": true}], "energy_above_that_mixture_meV_per_atom": 8}, "structure": {"cell": {"a": 6.985, "c": 28.955}, "sites": [["Rb", "3a", 0, 0, 0], ["K", "3b", 0, 0, 0.5], ["Al", "6c", 0, 0, 0.2575], ["Br", "6c", 0, 0, 0.3369], ["Br", "18f", -0.0032, 0.3866, 0.4357]], "relaxed_in": "r²SCAN+rVV10", "before_relaxation": {"source": "a calculated one from the Alexandria database", "space_group": "R-3", "cell": {"a": 7.229, "c": 30.601}, "sites": [["Rb", "3a", 0, 0, 0], ["K", "3b", 0, 0, 0.5], ["Al", "6c", 0, 0, 0.2564], ["Br", "6c", 0, 0, 0.3322], ["Br", "18f", 0.0052, 0.3916, 0.435]]}}, "notes_on_the_results": {"notes": ["No moments survive from a start with parallel spins.", "The band gap is direct, at Γ."], "on_the_method": {"known_error": "On compounds with a large volume per atom in our tests, it missed measured formation enthalpies by 0.06 eV per atom and volumes by 1.7% on average. Its competing phases and elements may have used any of our builds. Put on one zero, their energies agreed within 0.13 meV per atom in nine of ten, but about one magnetic run in fifty ended in another state."}}, "run_times": {"relaxation_and_ground_state": ["The learned potential PET-MAD, first guess at the structure, which DFT may not use (12 atoms): 12 s on 4 vCPUs (Intel Xeon).", "r²SCAN+rVV10 single point (12 atoms, 25 k-points, spin-polarised): 25 s on 4 vCPUs (Intel Xeon).", "r²SCAN+rVV10 single point (12 atoms, 108 k-points): 10 s on 16 vCPUs (Intel Xeon).", "r²SCAN+rVV10 relaxation (12 atoms, 25 k-points, 7 steps): 12 s on 16 vCPUs (Intel Xeon).", "r²SCAN+rVV10 single point with band energies, 2 runs (12 atoms, 25 k-points): 4 s (bands at 25 k-points) and 12 s (bands at 50 k-points) on 16 vCPUs.", "Together these used 13 vCPU-minutes."]}}